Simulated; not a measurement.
{"formula": "BPO4", "space_group": "I-4", "property": "point defect", "of": {"defect": "Cl on O's site"}, "method": {"name": "DD-RSH-CAM supercell at one k-point, with the atoms held where r²SCAN left them after a search in PBEsol, and corrected for its size", "program": "VASP 6.6.1, with our DFT code for the band gap and the permittivities, and pydefect 0.10.1 for the correction", "known_error": "Seventeen donors' levels were 0.19 eV from measured ones on average, but the six deeper than 0.1 eV were 0.4 off and the worst 1.7."}, "notes": ["Charges from +1 to −1 were calculated, in a supercell of 78 atoms whose images lie 9.7 Å apart. There, at one mean-value k-point, away from Γ, VASP relaxed twelve defect structures with PBEsol, and then, with r²SCAN, the best at each charge that the defect held. A relaxation stops, often at its first step in the second functional, once it is predicted to gain under 4 meV more in the first or 8 meV in the second, and that gain is counted. One that runs out of steps may have up to 50 meV left. The size correction (after Kumagai and Oba) uses a static permittivity of 4.6 to 5.1 by axis.", "Only the nearest neighbours are listed, so longer bonds may be left out.", "In our tests on nine oxides of Zn, Cd or main-group metals, DD-RSH-CAM's gap was always wider than the measured one, by 0.7 eV on average. So this gap may be too wide, and levels may lie nearer one edge or both than is given.", "The remaining notes are on the crystal's structure and ground state.", "The gap in r²SCAN is typically 20 to 30% too narrow, by our tests."], "caution": "Some of these results are doubtful; see the notes after them.", "values": {"host_band_gap_eV": 12.42, "stable_charges": [1, -1], "transition_levels": [{"charges": "+1/-1", "above_valence_band_eV": 7.55, "below_conduction_band_eV": 4.87}]}, "structure": {"cell": {"a": 4.351, "c": 6.66}, "sites": [["B", "2a", 0, 0, 0], ["P", "2c", 0, 0.5, 0.25], ["O", "8g", 0.1387, 0.2414, 0.1231]], "relaxed_in": "r²SCAN", "starting_structure": "a measured one from the Crystallography Open Database"}, "ground_state": {"method": "r²SCAN", "program": "our DFT code", "energy_above_hull_meV_per_atom": 0, "magnetic_order": "none"}, "notes_on_the_results": {"notes": ["VASP then ran DD-RSH-CAM on three of the defect's structures and on the perfect cell, with the atoms held. Those are the states that were stable in r²SCAN or might become so, and the hybrid hasn't tested any other charge. The valence-band top is the perfect cell's highest level, moved by r²SCAN's step from its k-point to the true top, and the gap of 12.4 eV is DD-RSH-CAM's by our DFT code. DD-RSH-CAM's share of exact exchange falls from 100% at short range to 40% at long range, which is the inverse of the crystal's electronic permittivity, and is half way between at 0.3 Å.", "As the Fermi level rises through the gap, the defect's charge goes from +1 to −1. (+1/−1) lies 7.55 eV above the valence-band top and 4.87 eV below the conduction-band bottom. It takes more than one electron at once (negative U), and there the charge 0 lies 0.49 eV higher.", "Counting from the valence-band top, the study from r²SCAN's energies, in HSE06's gap of 9.5 eV, has (+1/−1) at 5.58 eV. That puts (+1/−1) 3.94 eV below HSE06's conduction-band bottom.", "At a charge of +1, it has 1 P at 2.00 Å and 1 B at 2.18 Å, where O had 1 B at 1.46 Å and 1 P at 1.53 Å, and lies 0.5 Å off the site. At a charge of −1, it has 1 B at 1.77 Å, where O had 1 B at 1.46 Å and 1 P at 1.53 Å (of which 1 P is now 3.12 Å away), and lies 0.5 Å off the site, and one P atom has moved 1.4 Å away from the defect's site.", "At a charge of −1, DD-RSH-CAM leaves a force of 1.3 eV/Å, net of any in the perfect cell, on an atom, so that state might gain up to some tenths of an eV by relaxing."]}, "run_times": {"this_property": ["Our DFT code, r²SCAN DFPT permittivity and Born charges with their ground state (6 atoms, 144 k-points, further k-points of its own for the field's response): 6 s on 4 vCPUs (AMD EPYC).", "Our DFT code, RPA@r²SCAN dielectric matrix at one q-point with its ground state (6 atoms, 2×2×2 k-mesh, 566 empty bands, 150 eV screening cutoff): 4 s on 4 vCPUs (AMD EPYC).", "Our DFT code, DD-RSH-CAM single point (6 atoms, 75 k-points): 8 s on 16 vCPUs (AMD EPYC).", "Our DFT code, DD-RSH-CAM's screened stand-in single point with band energies (6 atoms, 75 k-points, bands at 4 k-points): 14 s on 16 vCPUs (AMD EPYC).", "Our DFT code, r²SCAN single point (6 atoms, 144 k-points): 3 s on 4 vCPUs (AMD EPYC).", "Our DFT code, HSE06 single point with band energies (6 atoms, 75 k-points, bands at 4 k-points): 16 s on 16 vCPUs (AMD EPYC).", "Our DFT code, r²SCAN single point with band energies (6 atoms, 7×7×7 k-mesh, bands at 4 k-points): 8 s on 4 vCPUs (AMD EPYC).", "Our DFT code, r²SCAN DFPT Γ-point phonons, permittivity and Born charges with their ground state (6 atoms, 144 k-points, further k-points of its own for the field's response): 12 s on 4 vCPUs (AMD EPYC).", "pydefect, finite-size charge corrections, 13 runs: 1 to 3 s each on 4 vCPUs (AMD EPYC), summing to 26 s.", "Its runs, timed or not, include those on the perfect crystal, and the semilocal search for the defect's structures."]}}